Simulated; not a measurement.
{"formula": "C6H20Cl2N4O4S", "space_group": "C2/c", "property": "orbital make-up of the electronic states", "method": {"name": "r²SCAN+rVV10, with Löwdin's projections of the states", "program": "our DFT code", "known_error": "In our tests on 61 crystals, our DFT code and VASP agreed within 0.05 eV on a centre and 1 point on a share nine times in ten, but another choice of orbitals often changes a share by 10 to 60% of itself, and typically moves a centre by 0.1 eV, or by 0.3 for an early metal's d and 0.7 for a metal's p."}, "notes": ["Our DFT code projects the states on free atoms' orbitals, made orthogonal by Löwdin's method, and our own script averages over energy, so counts and shares are approximate.", "A shell's centre is the mean energy of the middle 80% of its filled states, over all its element's atoms, and its marks are the means around their 10% and 90% points. Its count includes its share of the bonds, so a formally empty shell has one too.", "What a shell has below the lowest energy that is counted, as in the 2s bands of N, O and F, is left out, so its count can be short.", "Energies are from the valence-band top, and states are counted down to −12 eV. A shell may have gaps between its marks, so its centre is a mean and needn't be a level. Weight in a distant band can pull a mark far out, and the centre too.", "The shares of the highest filled and the lowest empty state are means over any states that are degenerate with them. Those within 0.3 eV can differ, since a flatter band nearby can outweigh that state.", "The rest of the states lies in shells that aren't named, such as most elements' outer s, or in no orbital, as between the atoms.", "The remaining notes are on the crystal's structure and ground state.", "In a crystal of molecules, the gap in r²SCAN+rVV10 was typically 35 to 45% narrower than by G₀W₀ in our tests."], "values": {"filled_shells": {"C 2p": {"electrons_per_atom": 3.0, "centre_eV": -5.45, "lower_mark_eV": -8.1, "upper_mark_eV": -3.7}, "H 1s": {"electrons_per_atom": 0.6, "centre_eV": -5.76, "lower_mark_eV": -9.4, "upper_mark_eV": -3.9}, "O 2p": {"electrons_per_atom": 4.9, "centre_eV": -2.27, "lower_mark_eV": -6.2, "upper_mark_eV": -0.1}, "N 2p": {"electrons_per_atom": 3.0, "centre_eV": -5.21, "lower_mark_eV": -8.4, "upper_mark_eV": -1.1}, "S 3p": {"electrons_per_atom": 1.2, "centre_eV": -5.48, "lower_mark_eV": -6.4, "upper_mark_eV": -3.6}, "Cl 3p": {"electrons_per_atom": 5.1, "centre_eV": -3.18, "lower_mark_eV": -6.4, "upper_mark_eV": -2.0}}, "shares_within_0.3_eV_of_the_valence_band_top_percent": {"O 2p": 95, "N 2p": 2, "C 2p": 1, "the rest": 1}, "shares_within_0.3_eV_of_the_conduction_band_bottom_percent": {"C 2p": 36, "Cl 3p": 26, "H 1s": 4, "N 2p": 1, "the rest": 32}, "shares_of_the_highest_filled_state_percent": {"O 2p": 96, "C 2p": 2, "N 2p": 1, "the rest": 1}, "shares_of_the_lowest_empty_state_percent": {"C 2p": 36, "Cl 3p": 26, "H 1s": 5, "N 2p": 1, "the rest": 33}}, "structure": {"cell": {"a": 11.586, "b": 17.292, "c": 6.542, "beta": 90.03}, "sites": [["C", "8f", 0.1671, 0.0628, 0.2665], ["C", "8f", 0.176, 0.3691, 0.9127], ["C", "8f", 0.2025, 0.348, 0.5434], ["H", "8f", 0.1077, 0.2021, 0.3396], ["H", "8f", 0.1093, 0.0679, 0.397], ["H", "8f", 0.1203, 0.0595, 0.1225], ["H", "8f", 0.123, 0.42, 0.8896], ["H", "8f", 0.1251, 0.195, 0.0904], ["H", "8f", 0.1239, 0.3167, 0.9089], ["H", "8f", 0.15, 0.2966, 0.5661], ["H", "8f", 0.2231, 0.0128, 0.2839], ["H", "8f", 0.2252, 0.3733, 0.054], ["H", "8f", 0.231, 0.1577, 0.5733], ["O", "8f", 0.0166, 0.211, 0.5677], ["O", "8f", 0.1037, 0.1117, 0.7811], ["N", "8f", 0.1688, 0.2034, 0.2251], ["N", "8f", 0.2387, 0.1349, 0.2574], ["S", "4e", 0, 0.8399, 0.25], ["Cl", "8f", 0.1096, 0.4242, 0.4659]], "relaxed_in": "r²SCAN+rVV10", "starting_structure": "a measured one from the Crystallography Open Database"}, "ground_state": {"method": "r²SCAN+rVV10", "program": "our DFT code", "energy_above_hull_meV_per_atom": 286, "magnetic_order": "none"}, "run_times": {"this_property": ["Our DFT code, r²SCAN+rVV10 single point with density of states (74 atoms, 36 k-points, 324-point k-mesh for the density of states): 57 s on 16 vCPUs (AMD EPYC)."]}}